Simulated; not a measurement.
{"formula": "Ag3PS4", "space_group": "Pmn2_1", "property": "a calculation that gave no result", "of": {"calculation": "a search for hops corrected by DFT", "settings": {"ion": "Ag", "by": "interstitial", "directions": 3}}, "method": {"name": "a search for hops corrected by DFT, for the crystal as relaxed in r²SCAN", "program": "UPET 0.3.1, and the DFT code"}, "notes": ["The remaining notes are on the crystal's structure and ground state.", "r²SCAN puts Cu's and Ag's filled d levels too high, so such a compound's gap is typically 0.6 to 1.1 eV too narrow, and can close."], "structure": {"cell": {"a": 7.64, "b": 6.902, "c": 6.518}, "sites": [["Ag", "2a", 0, 0.1469, 0], ["Ag", "4b", 0.2245, 0.3006, 0.4476], ["P", "2a", 0, 0.806, 0.4711], ["S", "2a", 0, 0.0776, 0.6022], ["S", "2a", 0, 0.8084, 0.157], ["S", "4b", 0.2202, 0.6577, 0.5694]], "relaxed_in": "r²SCAN", "starting_structure": "a measured one from the Crystallography Open Database"}, "ground_state": {"method": "r²SCAN", "program": "dft", "energy_above_hull_meV_per_atom": 0, "magnetic_order": "none"}, "notes_on_the_results": {"notes": ["No barrier is given for interstitial Ag in all three directions, since DFT didn't settle the saddle in 10 steps from the learned potential's structure. The search ran in the learned potential PET-MAD, in a supercell of 64 atoms that repeats every 12.2 Å, with the crystal's lattice held. The interstitial is made by adding Ag⁺, against a uniform background charge. As the potential relaxes it, without DFT, the interstitial can rest in several forms. Form A is at (0.00, 0.45, 0.81), with 5 S at 2.75 to 3.04 Å, 1 more S at 3.31 Å and 1 P at 3.37 Å. Form B, which is 0.12 eV higher, is a pair of Ag atoms 2.64 Å apart that share one Ag1 site. Form C, which is 0.17 eV higher, is at (0.33, 0.63, 0.23), with 4 S at 2.52 to 2.79 Å and 2 P at 3.36 to 3.66 Å. Form D, which is 0.18 eV higher, is at (0.20, 0.13, 0.78), with 3 S at 2.39 to 2.62 Å and 1 P at 2.90 Å. In r²SCAN, with the potential's correction for the cell's size, form A is the lowest, and form B is 0.11 eV higher, form C is 0.14 eV higher and form D is 0.19 eV higher. Energies are counted from the interstitial's lowest form, and the potential's values, with the same correction for the cell's size, are in brackets. Those, and the lengths of the hops, come from structures that the potential relaxed and DFT didn't. The interstitial's hops calculated in r²SCAN are one from form C to form D, in which 2 atoms move together, by 3.19 and 2.77 Å, with its saddle at 0.15 eV (0.22); one from form B to form D, of 1.23 Å along ⟨211⟩, at 0.17 eV (0.18); one from form A to form D, in which 2 atoms move together, by 3.19 and 2.84 Å, at 0.20 eV (0.22); one from form B to form B, in which 3 atoms move together, by 2.84, 1.52 and 1.23 Å, at 0.22 eV (0.23); one from form C to form D, of 1.76 Å, at 0.27 eV (0.24). DFT's steps broke off before they had settled the saddle at 0.20 eV, so that energy is only the last step's, and is no result. The potential's own energies, on structures that it relaxed and DFT didn't, give 0.24 eV. DFT has no energy for the saddle that limits the path, and each figure that it has comes from a run that broke down, so it is no result. In the supercell the potential has 0.28 eV for the saddle that limits its own easiest path, and on the same structures, with no atom moved, a second potential, PET-OMat, has 0.21 eV."]}, "run_times": {"this_calculation": ["The learned potential PET-MAD, relaxations and nudged elastic bands for an interstitial's hops (65 atoms, at least 21 paths, minima and saddles relaxed again with 257 atoms): 31 min on 16 vCPUs (AMD EPYC).", "The learned potential PET-MAD, finite-difference Hessian to precondition DFT's steps, 9 runs (65 atoms): 37 to 56 s each on 4 vCPUs, summing to 7.4 min.", "r²SCAN single point, 34 runs (65 atoms, 1 k-point, charged cell): 24 to 78 s each on 4 vCPUs, summing to 21 min.", "Together these used 10 vCPU-hours."]}}